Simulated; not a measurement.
{"series": "The ions of WO2Hₙ, in the gas", "what_changes": "the number of H ligands, n", "about": "These values are gathered from the members' own records, and the series may have further members that aren't given here. A pair of members is compared in the methods that have both. The methods disagree on it if two put it in opposite orders, each by more than any stated margin, and it's otherwise too close to tell if one is within that margin. Signs are counted likewise. A percentage is null where the mean size is within the margin. Agreement between methods doesn't show that they're right.", "quantities": [{"quantity": "the vertical ionisation energy, in eV", "methods_and_checks": ["Single points in PySCF, in a triple-zeta basis with diffuse functions (quadruple zeta for CCSD(T)), on ωB97X-D3(BJ) structures, with a shared spin–orbit shift and, unless the value is vertical, zero-point energy. A member may never have been made. The check that follows covers only the members that are marked as within it. On 24 measured vertical ionisation energies of transition metals' compounds (d⁰ and d¹⁰ halides and oxides, metallocenes and two carbonyls), ωB97M-V is off by a mean of 0.22 eV (2.3%), which passes the limit of 5% that was set beforehand, as do its trends."], "members": [{"member": "WO2", "note": "In ωB97M-V, WO2 is a mixture of spins (⟨S²⟩ is 0.44, against 0.00 for a pure singlet), and no energy is corrected for that.", "ωB97M-V": 8.89, "PBE0-D3(BJ)": 8.78, "r²SCAN-D4": 8.73, "B2GP-PLYP-D3(BJ)": 8.66, "CCSD(T)": 8.68}, {"member": "WO2H", "ωB97M-V": 9.58, "PBE0-D3(BJ)": 9.56, "r²SCAN-D4": 9.54, "B2GP-PLYP-D3(BJ)": 9.23, "CCSD(T)": 9.3}, {"member": "WO2H2", "note": "In the reference determinant of B2GP-PLYP-D3(BJ), WO2H2⁺ at the neutral's structure is a mixture of spins (⟨S²⟩ is 0.93, against 0.75 for a pure doublet), which makes B2GP-PLYP-D3(BJ) less sure.", "ωB97M-V": 11.86, "PBE0-D3(BJ)": 11.68, "r²SCAN-D4": 11.63, "B2GP-PLYP-D3(BJ)": 12.24, "CCSD(T)": 11.95}], "agreement": {"margin": 0.05, "all methods": {"on_each_member's_sign": {"agree": 3, "disagree": 0}, "on_each_pair's_order": {"agree": 3, "disagree": 0}}, "PBE0-D3(BJ) against ωB97M-V": {"on_each_member's_sign": {"agree": 3, "disagree": 0}, "on_each_pair's_order": {"agree": 3, "disagree": 0}, "mean_difference": -0.103, "mean_absolute_difference_as_percent_of_the_mean_size": 1.0, "mean_absolute_difference_in_changes_between_members_as_percent_of_their_mean_size": 5.4}, "r²SCAN-D4 against ωB97M-V": {"on_each_member's_sign": {"agree": 3, "disagree": 0}, "on_each_pair's_order": {"agree": 3, "disagree": 0}, "mean_difference": -0.143, "mean_absolute_difference_as_percent_of_the_mean_size": 1.4, "mean_absolute_difference_in_changes_between_members_as_percent_of_their_mean_size": 6.4}, "B2GP-PLYP-D3(BJ) against ωB97M-V": {"on_each_member's_sign": {"agree": 3, "disagree": 0}, "on_each_pair's_order": {"agree": 3, "disagree": 0}, "mean_difference": -0.0667, "mean_absolute_difference_as_percent_of_the_mean_size": 3.2, "mean_absolute_difference_in_changes_between_members_as_percent_of_their_mean_size": 24.6}, "CCSD(T) against ωB97M-V": {"on_each_member's_sign": {"agree": 3, "disagree": 0}, "on_each_pair's_order": {"agree": 3, "disagree": 0}, "mean_difference": -0.133, "mean_absolute_difference_as_percent_of_the_mean_size": 1.9, "mean_absolute_difference_in_changes_between_members_as_percent_of_their_mean_size": 12.5}}}, {"quantity": "the adiabatic ionisation energy, in eV", "methods_and_checks": ["Single points in PySCF, in a triple-zeta basis with diffuse functions (quadruple zeta for CCSD(T)), on ωB97X-D3(BJ) structures, with a shared spin–orbit shift and, unless the value is vertical, zero-point energy. A member may never have been made. Each ion has the lowest form that any start reached. Other isomers weren't searched for, and may lie lower. The check that follows covers only the members that are marked as within it. On 23 measured adiabatic ionisation energies of transition metals' compounds (small oxides, carbonyls, Cp compounds and three monofluorides), ωB97M-V is off by a mean of 0.22 eV (2.9%), which passes the limit of 5% that was set beforehand, as do its trends."], "members": [{"member": "WO2", "note": "In ωB97M-V, WO2 is a mixture of spins (⟨S²⟩ is 0.44, against 0.00 for a pure singlet), and no energy is corrected for that.", "ωB97M-V": 8.83, "PBE0-D3(BJ)": 8.71, "r²SCAN-D4": 8.69, "B2GP-PLYP-D3(BJ)": 8.59, "CCSD(T)": 8.68}, {"member": "WO2H", "ωB97M-V": 9.09, "PBE0-D3(BJ)": 9.02, "r²SCAN-D4": 9.02, "B2GP-PLYP-D3(BJ)": 8.77, "CCSD(T)": 8.86}, {"member": "WO2H2", "ωB97M-V": 11.72, "PBE0-D3(BJ)": 11.61, "r²SCAN-D4": 11.59, "B2GP-PLYP-D3(BJ)": 11.95, "CCSD(T)": 11.84}], "agreement": {"margin": 0.05, "all methods": {"on_each_member's_sign": {"agree": 3, "disagree": 0}, "on_each_pair's_order": {"agree": 3, "disagree": 0}}, "PBE0-D3(BJ) against ωB97M-V": {"on_each_member's_sign": {"agree": 3, "disagree": 0}, "on_each_pair's_order": {"agree": 3, "disagree": 0}, "mean_difference": -0.1, "mean_absolute_difference_as_percent_of_the_mean_size": 1.0, "mean_absolute_difference_in_changes_between_members_as_percent_of_their_mean_size": 1.7}, "r²SCAN-D4 against ωB97M-V": {"on_each_member's_sign": {"agree": 3, "disagree": 0}, "on_each_pair's_order": {"agree": 3, "disagree": 0}, "mean_difference": -0.113, "mean_absolute_difference_as_percent_of_the_mean_size": 1.1, "mean_absolute_difference_in_changes_between_members_as_percent_of_their_mean_size": 2.4}, "B2GP-PLYP-D3(BJ) against ωB97M-V": {"on_each_member's_sign": {"agree": 3, "disagree": 0}, "on_each_pair's_order": {"agree": 3, "disagree": 0}, "mean_difference": -0.11, "mean_absolute_difference_as_percent_of_the_mean_size": 2.7, "mean_absolute_difference_in_changes_between_members_as_percent_of_their_mean_size": 19.0}, "CCSD(T) against ωB97M-V": {"on_each_member's_sign": {"agree": 3, "disagree": 0}, "on_each_pair's_order": {"agree": 3, "disagree": 0}, "mean_difference": -0.0867, "mean_absolute_difference_as_percent_of_the_mean_size": 1.7, "mean_absolute_difference_in_changes_between_members_as_percent_of_their_mean_size": 12.1}}}, {"quantity": "the adiabatic electron affinity, in eV", "methods_and_checks": ["Single points in PySCF, in a triple-zeta basis with diffuse functions (quadruple zeta for CCSD(T)), on ωB97X-D3(BJ) structures, with a shared spin–orbit shift and, unless the value is vertical, zero-point energy. A member may never have been made. Each ion has the lowest form that any start reached. Other isomers weren't searched for, and may lie lower. The check that follows covers only the members that are marked as within it. On 36 measured adiabatic electron affinities of transition metals' compounds (mostly oxides and carbonyls, with only two halides), ωB97M-V is off by a mean of 0.20 eV (9.8%), which passes the limit of 12% that was set beforehand, as do its trends."], "members": [{"member": "WO2", "note": "It's within the check. In ωB97M-V, WO2 is a mixture of spins (⟨S²⟩ is 0.44, against 0.00 for a pure singlet), and no energy is corrected for that. In the reference determinant of CCSD(T), WO2⁻ is a mixture of spins (⟨S²⟩ is 1.09, against 0.75 for a pure doublet), which makes CCSD(T) and B2GP-PLYP-D3(BJ) less sure.", "ωB97M-V": 2.18, "PBE0-D3(BJ)": 2.09, "r²SCAN-D4": 2.1, "B2GP-PLYP-D3(BJ)": 1.96, "CCSD(T)": 2.07}, {"member": "WO2H", "note": "The methods disagree on the spin of WO2H⁻: the triplet is lower in PBE0-D3(BJ), by up to 0.04 eV. The relaxed WO2H⁻ is taken as the singlet in every method. In ωB97M-V, WO2H⁻ is a mixture of spins (⟨S²⟩ is 0.55, against 0.00 for a pure singlet), and no energy is corrected for that.", "ωB97M-V": 2.2, "PBE0-D3(BJ)": 2.05, "r²SCAN-D4": 2.05, "B2GP-PLYP-D3(BJ)": 1.95, "CCSD(T)": 2.09}, {"member": "WO2H2", "ωB97M-V": 2.1, "PBE0-D3(BJ)": 1.97, "r²SCAN-D4": 1.9, "B2GP-PLYP-D3(BJ)": 1.81, "CCSD(T)": 1.95}], "agreement": {"margin": 0.05, "all methods": {"on_each_member's_sign": {"agree": 3, "disagree": 0}, "on_each_pair's_order": {"agree": 2, "disagree": 0, "too_close_to_tell": 1}}, "PBE0-D3(BJ) against ωB97M-V": {"on_each_member's_sign": {"agree": 3, "disagree": 0}, "on_each_pair's_order": {"agree": 2, "disagree": 0, "too_close_to_tell": 1}, "mean_difference": -0.123, "mean_absolute_difference_as_percent_of_the_mean_size": 5.7, "mean_absolute_difference_in_changes_between_members_as_percent_of_their_mean_size": 60.0}, "r²SCAN-D4 against ωB97M-V": {"on_each_member's_sign": {"agree": 3, "disagree": 0}, "on_each_pair's_order": {"agree": 2, "disagree": 0, "too_close_to_tell": 1}, "mean_difference": -0.143, "mean_absolute_difference_as_percent_of_the_mean_size": 6.6, "mean_absolute_difference_in_changes_between_members_as_percent_of_their_mean_size": 120.0}, "B2GP-PLYP-D3(BJ) against ωB97M-V": {"on_each_member's_sign": {"agree": 3, "disagree": 0}, "on_each_pair's_order": {"agree": 2, "disagree": 0, "too_close_to_tell": 1}, "mean_difference": -0.253, "mean_absolute_difference_as_percent_of_the_mean_size": 11.7, "mean_absolute_difference_in_changes_between_members_as_percent_of_their_mean_size": 70.0}, "CCSD(T) against ωB97M-V": {"on_each_member's_sign": {"agree": 3, "disagree": 0}, "on_each_pair's_order": {"agree": 2, "disagree": 0, "too_close_to_tell": 1}, "mean_difference": -0.123, "mean_absolute_difference_as_percent_of_the_mean_size": 5.7, "mean_absolute_difference_in_changes_between_members_as_percent_of_their_mean_size": 40.0}}}, {"quantity": "the peak of the total cross section for ionisation by electrons, in Å²", "methods_and_checks": ["The binary-encounter-Bethe (BEB) model, on PySCF's Hartree–Fock orbitals with its threshold moved to DFT's ionisation energy, or on G₀W₀'s levels from ωB97X-D3(BJ). Both have core potentials beyond Ne. On 1 measured peak cross section of a transition metal's compound, BEB on Hartree–Fock's levels is off by 0.30 Å² (2.0%), but that is too few to judge."], "members": [{"member": "WO2", "note": "In ωB97M-V, WO2 is a mixture of spins (⟨S²⟩ is 0.44, against 0.00 for a pure singlet), and no energy is corrected for that.", "BEB on Hartree–Fock's levels": 7.25, "BEB on G₀W₀'s levels": 8.22}, {"member": "WO2H", "BEB on Hartree–Fock's levels": 7.09, "BEB on G₀W₀'s levels": 8.3}, {"member": "WO2H2", "BEB on Hartree–Fock's levels": 7.22, "BEB on G₀W₀'s levels": 8.29}], "agreement": {"BEB on G₀W₀'s levels against BEB on Hartree–Fock's levels": {"on_each_member's_sign": {"agree": 3, "disagree": 0}, "on_each_pair's_order": {"agree": 0, "disagree": 3}, "mean_difference": 1.08, "mean_absolute_difference_as_percent_of_the_mean_size": 15.1, "mean_absolute_difference_in_changes_between_members_as_percent_of_their_mean_size": 150.0}}}, {"quantity": "the mean static electronic polarisability, in Å³", "methods_and_checks": ["ωB97M-V without its VV10 term, in PySCF, with all electrons in x2c-TZVPPall and diffuse functions. The polarisability is the electronic part alone, from the dipole in small static fields. The check that follows covers only the members that are marked as within it. On 16 measured polarisabilities (of hydrides, halides, three metallocenes and OsO4), ωB97M-V is off by a mean of 0.31 Å³ (3.6%), which passes the limit of 6% that was set beforehand, as do its trends."], "members": [{"member": "WO2", "note": "In ωB97M-V, WO2 is a mixture of spins (⟨S²⟩ is 0.44, against 0.00 for a pure singlet), and no energy is corrected for that.", "ωB97M-V": 8.46}, {"member": "WO2H", "ωB97M-V": 6.97}, {"member": "WO2H2", "ωB97M-V": 6.71}]}]}